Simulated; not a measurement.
{"formula": "YPt5Ge2", "space_group": "Immm", "property": "optical response and colour of a metal", "method": {"name": "r²SCAN", "program": "dft", "known_error": "In our tests on 21 metals, its reflectance near 633 nm missed the measured one by 4 percentage points in the median, but by 19 to 28 in copper, TiN and AuAl₂, and in an earlier test by 38 in VN."}, "notes": ["The spectrum is that of independent particles, without local fields or spin–orbit coupling. The free electrons' damping isn't calculated, but taken as 0.1 eV. The transitions between bands are smeared by 0.1 eV, and their lifetimes, which would smooth peaks and dips, are left out.", "A reflectance is a flat surface's at normal incidence, and the colour is that of its mirror reflection in daylight. They and ε are means over polarisations. The film is free-standing and has that mean ε, and the sunlight is AM1.5G. The sphere is far smaller than the wavelength, and a value for a range is a mean over photon energy.", "The lowest plasmon is taken as the first energy at which ε₁ rises through zero with an ε₂ under 2, or under 5 if that zero is sharp. The strongest peak of energy loss can lie far higher. Over 8 eV ε₁ often grazes zero, so the plasmon can be many eV wide, and another zero could have counted. Its energy hasn't been tested against measurement."], "structure": {"cell": {"a": 3.885, "b": 7.159, "c": 9.893}, "sites": [["Y", "2a", 0, 0, 0], ["Pt", "2d", 0.5, 0, 0.5], ["Pt", "8l", 0, 0.2023, 0.3583], ["Ge", "4j", 0.5, 0, 0.25]], "relaxed_in": "r²SCAN", "starting_structure": "a calculated one from the Alexandria database"}, "values": {"unscreened_plasma_energy_of_free_electrons_eV": 3.55, "least_unscreened_plasma_energy_over_polarisations_eV": 3.24, "polarisation_of_plasmon_and_onset": "along b", "lowest_plasmon_eV": 15.2, "interband_onset_eV": null, "reflectance_percent": {"450 nm": 51, "550 nm": 54, "633 nm": 56, "650 nm": 56}, "permittivity_at_633_nm": {"ε1": 0.92, "ε2": 24}, "interband_ε2": {"0.5 eV": 38, "0.75 eV": 33, "1 eV": 37, "1.25 eV": 33, "1.5 eV": 25, "2 eV": 24, "3 eV": 12, "5 eV": 7.4}, "colour_CIELAB": {"L*": 79, "a*": 0, "b*": 4, "C*": 4}, "sunlight_absorbed_by_an_opaque_piece_percent": 44, "daylight_through_a_10_nm_film_percent": 22, "width_of_hyperbolic_range_eV": 0.0, "absorption_of_a_small_sphere_in_water_um2_per_um3": {"400 to 700 nm": 16, "700 to 1350 nm": 4.6}, "mean_interband_ε2_from_800_to_2500_nm": 33}, "ground_state": {"method": "r²SCAN", "program": "dft", "energy_above_hull_meV_per_atom": 58, "magnetic_order": "none"}, "notes_on_the_results": {"notes": ["The free electrons' plasma energy is 3.55 eV (3.2 along a, 3.8 along b and 3.6 along c). The plasmon is given for light polarised along b, where the crystal conducts best. That polarisation's ε₁ first rises through zero at 0.69 eV, but with an ε₂ of 36 that is too damped to count as a plasmon. The lowest zero that is sharp, or has little loss, is the plasmon at 15.20 eV.", "For light polarised along b, the ε₂ of the transitions between bands is already over 1 at 0.3 eV, the lowest energy that is looked at, so no onset is given. A clear window, in which it stays under 1 just above the plasmon, is looked for only where the plasmon lies under 5 eV.", "At 633 nm, by axis, ε is 2.7 + 22i along a, −1.3 + 28i along b and 1.4 + 22i along c. Depending on the polarisation, it reflects 53% along a, 60% along b and 55% along c, a contrast of 6 points by the unrounded values.", "The absorption of a small sphere of it in water has no strong, clear peak between 0.5 and 5 eV, but rises to 52 μm² per μm³ by 5 eV. The sphere's plasmon needs ε₁ near −3.5 and a small ε₂.", "From 6.76 eV to 8 eV, the highest that is looked at, ε₁ is negative for one polarisation and positive for another, and that is the widest of several such stretches. But to count as hyperbolic it has to be larger in size than ε₂ in both, and no such range is 0.05 eV wide. Within that stretch it comes nearest at 7.99 eV, where ε is 0.35 + 5.6i along a, −1.5 + 6.2i along b and 0.98 + 6.1i along c."]}, "run_times": {"this_property": ["r²SCAN single point with independent-particle optics (8 atoms, 540 k-points, 270-point k-mesh for the optics, 138 bands, k·p interpolation between the k-points): 2.4 min on 4 vCPUs (Intel Xeon)."]}}